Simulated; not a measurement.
{"formula": "SrLa2Se4", "space_group": "Cmcm", "property": "band gap", "method": {"name": "HSE06, without phonons or spin–orbit coupling, but for the values that name the coupling", "program": "dft", "known_error": "In our tests on 150 semiconductors to which it gave 1 to 4 eV, HSE06 missed the measured gap by 0.3 eV on average, and was up to about 1 eV too narrow in ionic ones."}, "notes": ["In our tests on 16 gaps under 4 eV, HSE06 with the coupling was 0.2 eV narrower than measured on average, and it can be 1 eV narrower in an ionic crystal.", "Coordinates of k are in the reciprocal axes of the conventional cell."], "caution": "The crystal's structure or ground state is in some doubt; see the notes after the results.", "values": {"band_gap_eV": 1.98, "gap_type": "indirect", "valence_top_at": "Γ", "conduction_bottom_at": "zone-boundary point k = (0, 1, 0)", "least_direct_gap_eV": 2.18, "least_direct_gap_at": "zone-boundary point k = (0, 1, 0)", "band_gap_with_spin_orbit_eV": 1.92}, "structure": {"cell": {"a": 4.286, "b": 14.215, "c": 14.335}, "sites": [["Sr", "4c", 0, 0.1145, 0.25], ["La", "8f", 0, 0.3663, 0.0714], ["Se", "4a", 0, 0, 0], ["Se", "4c", 0, 0.463, 0.25], ["Se", "8f", 0, 0.2723, 0.6192]], "relaxed_in": "r²SCAN+rVV10", "starting_structure": "a calculated one from the Alexandria database"}, "ground_state": {"method": "r²SCAN+rVV10", "program": "dft", "energy_above_hull_meV_per_atom": 82, "band_gap_eV": 1.63, "magnetic_order": "none"}, "notes_on_the_results": {"notes": ["The gap with spin–orbit coupling is HSE06's, less the 0.06 eV that the coupling takes from the gap in r²SCAN on this structure.", "The remaining notes are on the crystal's structure and ground state.", "The crystal lies 82 meV per atom above another structure of this formula, one from the Materials Project in space group I-42d."]}, "run_times": {"this_property": ["HSE06 single point with band energies (14 atoms, 24 k-points, bands at 3 k-points): 30 s on 16 vCPUs (AMD EPYC).", "r²SCAN single point, 2 runs (14 atoms): 13 s (24 k-points) and 29 s (96 k-points) on 4 vCPUs (AMD EPYC).", "r²SCAN single point with band energies (14 atoms, 24 k-points, bands at 60 k-points): 16 s on 16 vCPUs (AMD EPYC).", "r²SCAN single point with band energies, 2 runs (14 atoms, 24 k-points): 13 s (bands at 10 k-points) and 22 s (bands at 11 k-points) on 4 vCPUs (AMD EPYC).", "r²SCAN+SOC single point with band energies (14 atoms, 24 k-points, with a search for the band edges over many further k-points): 21 s on 16 vCPUs (AMD EPYC).", "Together these used 23 vCPU-minutes.", "Of these, the runs added for a study of the band edges with spin–orbit coupling (methods run: r²SCAN, r²SCAN+SOC) used 15 vCPU-minutes.", "A calculation may also rest on runs that weren't added for it."]}}